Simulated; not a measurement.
{"formula": "BaSn2", "space_group": "I4_1/amd", "property": "relaxed structure and formation energy", "method": {"name": "r²SCAN", "program": "dft", "known_error": "On alloys and other crystals with few anions or none in our tests, it missed measured formation enthalpies by 0.05 eV per atom and volumes by 1.5% on average. Its competing phases and elements may have used any of our builds. Put on one zero, their energies agreed within 0.13 meV per atom in nine of ten, but about one magnetic run in fifty ended in another state."}, "notes": ["A learned potential took the relaxation's first steps, and DFT finished it. No distortion of lower symmetry was looked for, except any that an order of spins or orbitals brings, so the crystal may be unstable against one.", "The values with spin–orbit coupling rest on a further run, with no atom moved. All the others leave it out.", "The hull is built from a list of measured and predicted phases of these elements, in the same method. Most of those were relaxed by a learned potential and then loosely by DFT, which in a few left the potential's cell as it was.", "The states at the Fermi level are averaged over about 0.1 eV.", "The formation energy is relative to bcc Ba and grey Sn.", "r²SCAN puts grey tin, the reference for Sn, about 0.1 eV per atom too far below white tin, the metal (against the real difference in Mehl et al., arXiv:2010.07168). So a metal's formation energy can be about 0.1 eV too high for each Sn atom, as our fit to measured intermetallics also finds, with a wide scatter. That changes its energy above the hull only where elemental Sn is a competing phase."], "values": {"formation_energy_eV_per_atom": -0.627, "energy_above_hull_meV_per_atom": 68, "cohesive_energy_eV_per_atom": 3.48, "band_gap_eV": 0.0, "states_at_fermi_level_per_eV_per_atom": 0.46, "unenhanced_sommerfeld_coefficient_mJ_per_K2_per_mol_of_atoms": 1.08, "density_g_per_cm3": 5.69, "volume_Å3_per_atom": 36.48, "magnetic_order": "none", "formation_energy_with_spin_orbit_eV_per_atom": -0.63, "band_gap_with_spin_orbit_eV": 0.0, "states_at_fermi_level_with_spin_orbit_per_eV_per_atom": 0.46, "dimensions_of_bonding": 3, "is_polar": false, "nearest_neighbours_Å": {"Sn–Sn": 2.8, "Ba–Sn": 3.75}, "neighbours": {"Ba": "12 Sn (4 at 3.75 and 8 at 3.90 Å)", "Sn": "3 Sn (1 at 2.80 and 2 at 2.90 Å) and 6 Ba (2 at 3.75 and 4 at 3.90 Å)"}, "lowest_mixture_of_other_formulas": [{"formula": "Ba3Sn5", "space_group": "Cmcm", "share_of_atoms": 0.667, "formation_energy_eV_per_atom": -0.723, "structure_is_from": "the Materials Project"}, {"formula": "BaSn3", "space_group": "P6_3/mmc", "share_of_atoms": 0.333, "formation_energy_eV_per_atom": -0.494, "structure_is_from": "the Materials Project"}], "energy_above_that_mixture_meV_per_atom": 19}, "measured": ["Measured on BaSn2 (P-3m1): volume 34.65 Å³/atom (293 K, diffraction)."], "structure": {"origin_choice": 2, "cell": {"a": 5.15, "c": 16.502}, "sites": [["Ba", "4a", 0, 0.75, 0.125], ["Sn", "8e", 0, 0.25, 0.2903]], "relaxed_in": "r²SCAN", "before_relaxation": {"source": "a guess, made by putting other elements into another crystal's structure, and relaxing or resizing it with learned potentials", "space_group": "I4_1/amd", "origin_choice": 2, "cell": {"a": 4.991, "c": 17.275}, "sites": [["Ba", "4a", 0, 0.75, 0.125], ["Sn", "8e", 0, 0.25, 0.292]]}}, "notes_on_the_results": {"notes": ["The crystal lies 68 meV per atom above another structure of this formula, a measured one (COD 8102994) in space group P-3m1. That structure has a formation energy of −0.696 eV per atom and 35.9 Å³ per atom, and is listed with 3 atoms in its primitive cell. On its own mesh of k-points, that structure's gap is zero in r²SCAN.", "No moments survive from a start with parallel spins."]}, "run_times": {"relaxation_and_ground_state": ["The learned potential PET-MAD, first guess at the structure, which DFT may not use (6 atoms): 7 s on 4 vCPUs (AMD EPYC).", "r²SCAN single point, 3 runs (6 atoms): from 6 s (147 k-points, light settings) to 10 s (75 k-points, spin-polarised) on 4 vCPUs (Intel Xeon), summing to 25 s.", "r²SCAN relaxation (6 atoms, 200 k-points, 5 steps): 13 s on 4 vCPUs (Intel Xeon).", "r²SCAN relaxation (6 atoms, 392 k-points, 5 steps): 14 s on 16 vCPUs (Intel Xeon).", "r²SCAN single point with band energies (6 atoms, 243 k-points, bands at 111 k-points): 17 s on 4 vCPUs (Intel Xeon).", "r²SCAN single point with density of states (6 atoms, 147 k-points, 1,176-point k-mesh for the density of states): 23 s on 4 vCPUs (Intel Xeon).", "r²SCAN+SOC single point with density of states (6 atoms, 147 k-points, 1,176-point k-mesh for the density of states): 12 s on 16 vCPUs (AMD EPYC).", "Together these used 13 vCPU-minutes."]}}